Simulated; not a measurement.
{"material": "amorphous Hf₀.₅Mg₀.₅O₀.₉₁N₀.₃₉ on InGaAs₂", "family": "amorphous insulators on silicon, germanium and other cubic channels", "design": {"channel": "InGaAs2", "host": "Hf", "guest": "Mg", "share": 0.5, "nitrogen": 0.3}, "what": "one cell of amorphous Hf₀.₅Mg₀.₅O₀.₉₁N₀.₃₉", "formula": "Hf25Mg25N20O45", "method": "Quenched from the melt with the learned potential PET-MAD, which also gave the vibrations, and relaxed with its cell in r²SCAN (our DFT code). The gap with vibrations is from one snapshot, so its difference from the gap at rest is noisy. A gap is at Γ. It passes over one filled level for every 20 anions, and up to as many empty ones that are spread over fewer than ten atoms. The optical permittivity is from r²SCAN in VASP.", "check_against_measurements": {"summary": "This method failed its check, against internal photoemission from one group on 12 channels and photoemission from seven groups on silicon. Between channels, a change in the insulator's conduction edge over the channel's valence edge was 0.68 eV off (root mean square), where 0.5 was allowed and predicting no change gives 0.70. A change of insulator was 0.69 eV off for electrons, against 0.64, and 0.87 for holes, against 0.92. Without silica, both were about twice as far off as predicting no change. Against internal photoemission, the conduction edges of insulators other than silica lay 0.5 eV too low on silicon, on average, and 0.5 eV too high on germanium. Barriers for holes were 0.7 eV too high on average, and Al₂O₃'s and HfO₂'s on silicon 0.9 to 2.3 eV too high. Nine of the alloy channels weren't compared, SiGe among them. The channel's gap, which the barrier for electrons subtracts, is unchecked, as are the density, the permittivity and the bonds.", "properties": {}}, "caveats": ["By our own rule, a cell is partly crystallised if its cations' strongest Bragg peak is over half a perfect crystal's. Glassy ones have 0.15 to 0.4 of it, and some lie between.", "The hybrid's gaps of these glasses can miss those of real films by about 2 eV either way. Silica's is 9.9 eV against a measured 8.9 (Afanas'ev and Stesmans, 2000)."], "quench_ps": 14.1, "partly_crystallised": false, "density_g_cm3": 6.962, "optical_permittivity_zz": 4.343, "gap_ev": {"r2scan": 3.25, "hse06": 4.023, "dielectric_dependent_pbe0": 4.593, "dielectric_dependent_pbe0_with_vibrations": 4.368}, "cations": {"Hf": {"anions_around": 5.76, "median_bond_angstrom": 2.133}, "Mg": {"anions_around": 4.64, "median_bond_angstrom": 2.057}}, "largest_force_left_ev_angstrom": 0.012, "structure_from_learned_potential": {"lattice_angstrom": [[11.329, 0.0, 0.0], [0.0, 11.329, 0.0], [0.0, 0.0, 11.329]], "sites_fractional": [["O", 0.9754, 0.8485, 0.496], ["O", 0.003, 0.3132, 0.9651], ["O", 0.5498, 0.6453, 0.1715], ["N", 0.3371, 0.2054, 0.3188], ["Hf", 0.176, 0.1986, 0.2411], ["O", 0.4428, 0.2023, 0.7988], ["O", 0.7166, 0.2284, 0.9106], ["Hf", 0.6902, 0.403, 0.8892], ["Mg", 0.6343, 0.7041, 0.0162], ["Hf", 0.4298, 0.9178, 0.5507], ["N", 0.0523, 0.4863, 0.5294], ["Hf", 0.499, 0.9685, 0.0249], ["Mg", 0.864, 0.208, 0.5991], ["Mg", 0.0662, 0.9982, 0.8292], ["Hf", 0.6449, 0.4318, 0.5584], ["O", 0.1054, 0.5933, 0.3189], ["Hf", 0.1224, 0.3025, 0.8385], ["Mg", 0.2285, 0.8648, 0.2542], ["Hf", 0.2467, 0.5207, 0.2011], ["Hf", 0.0364, 0.6839, 0.4775], ["O", 0.0754, 0.8052, 0.1661], ["N", 0.6525, 0.609, 0.576], ["O", 0.8942, 0.9823, 0.8086], ["O", 0.5524, 0.3678, 0.0114], ["Hf", 0.4654, 0.0914, 0.2536], ["Mg", 0.4029, 0.7273, 0.1142], ["O", 0.2822, 0.0038, 0.5953], ["N", 0.9454, 0.6558, 0.6405], ["O", 0.2513, 0.3072, 0.6467], ["N", 0.4076, 0.4246, 0.1875], ["O", 0.6908, 0.5381, 0.0125], ["Hf", 0.9424, 0.4513, 0.6742], ["O", 0.3067, 0.6898, 0.2496], ["Mg", 0.9709, 0.6697, 0.2148], ["Mg", 0.8044, 0.0821, 0.911], ["O", 0.6843, 0.8021, 0.3252], ["Mg", 0.3341, 0.075, 0.75], ["Mg", 0.8199, 0.5105, 0.4082], ["N", 0.819, 0.5145, 0.8121], ["O", 0.0913, 0.2378, 0.4091], ["O", 0.6358, 0.0024, 0.8838], ["N", 0.51, 0.2945, 0.5384], ["O", 0.985, 0.1686, 0.1921], ["N", 0.6252, 0.0037, 0.1563], ["Hf", 0.302, 0.6744, 0.4221], ["Mg", 0.8638, 0.8527, 0.9265], ["O", 0.1998, 0.6645, 0.5853], ["Mg", 0.2516, 0.062, 0.9836], ["N", 0.395, 0.9167, 0.1779], ["N", 0.8002, 0.7507, 0.0752], ["Mg", 0.605, 0.1512, 0.7902], ["Mg", 0.1151, 0.2027, 0.5818], ["Hf", 0.6374, 0.8996, 0.7366], ["Mg", 0.5216, 0.8601, 0.308], ["O", 0.7771, 0.1656, 0.4295], ["Mg", 0.6051, 0.6526, 0.3906], ["O", 0.7611, 0.323, 0.1383], ["O", 0.5308, 0.0342, 0.6496], ["N", 0.6375, 0.4675, 0.3542], ["O", 0.1915, 0.8152, 0.4203], ["Hf", 0.3818, 0.3036, 0.0395], ["Hf", 0.9473, 0.341, 0.128], ["O", 0.1803, 0.1321, 0.8263], ["Hf", 0.0159, 0.9791, 0.1444], ["O", 0.7227, 0.7651, 0.8366], ["O", 0.8927, 0.9504, 0.2861], ["N", 0.4562, 0.749, 0.4567], ["O", 0.4895, 0.7842, 0.9755], ["N", 0.5167, 0.0091, 0.4154], ["N", 0.9911, 0.7207, 0.9035], ["O", 0.9458, 0.5272, 0.1061], ["Mg", 0.3825, 0.8118, 0.8408], ["O", 0.0856, 0.8797, 0.7037], ["Hf", 0.2182, 0.4822, 0.5972], ["Hf", 0.7775, 0.6655, 0.6954], ["Hf", 0.4226, 0.3398, 0.7009], ["Mg", 0.4848, 0.6554, 0.6283], ["N", 0.4591, 0.1449, 0.0641], ["O", 0.5929, 0.4004, 0.7432], ["Hf", 0.4295, 0.3475, 0.3659], ["Mg", 0.1389, 0.7607, 0.0046], ["O", 0.2992, 0.3763, 0.8933], ["Hf", 0.7593, 0.8934, 0.1823], ["O", 0.9942, 0.0752, 0.5525], ["Hf", 0.8682, 0.6096, 0.9759], ["O", 0.1138, 0.9568, 0.9931], ["O", 0.1478, 0.0211, 0.2584], ["O", 0.2281, 0.2058, 0.0696], ["Hf", 0.6138, 0.1361, 0.5104], ["Mg", 0.2659, 0.5482, 0.8785], ["O", 0.1244, 0.4997, 0.7708], ["Hf", 0.5898, 0.4765, 0.1661], ["O", 0.8629, 0.9882, 0.0469], ["N", 0.0028, 0.2844, 0.7065], ["Mg", 0.7398, 0.296, 0.3144], ["O", 0.887, 0.6638, 0.373], ["O", 0.9001, 0.3897, 0.3137], ["Mg", 0.1286, 0.9351, 0.537], ["O", 0.2403, 0.7205, 0.8485], ["Mg", 0.8176, 0.8227, 0.4339], ["O", 0.7198, 0.137, 0.6594], ["O", 0.3647, 0.9743, 0.8905], ["O", 0.7599, 0.8497, 0.6127], ["Hf", 0.086, 0.7112, 0.7535], ["Mg", 0.6378, 0.2045, 0.0815], ["Hf", 0.0634, 0.409, 0.3701], ["N", 0.3016, 0.4803, 0.4256], ["N", 0.1283, 0.3803, 0.2013], ["O", 0.3783, 0.5215, 0.6931], ["Mg", 0.9175, 0.9347, 0.6415], ["O", 0.5745, 0.2355, 0.2883], ["N", 0.8125, 0.3934, 0.5591], ["N", 0.4871, 0.8149, 0.7], ["O", 0.2518, 0.6067, 0.0468], ["Mg", 0.9399, 0.101, 0.379]]}, "structure_after_r2scan": {"lattice_angstrom": [[11.442, -0.092, 0.07], [-0.092, 11.333, 0.088], [0.07, 0.088, 11.167]], "sites_fractional": [["O", 0.9972, 0.8363, 0.4828], ["O", 0.0084, 0.3125, 0.9644], ["O", 0.5427, 0.6539, 0.1719], ["N", 0.338, 0.2012, 0.3225], ["Hf", 0.1797, 0.1979, 0.2424], ["O", 0.442, 0.2159, 0.8207], ["O", 0.7144, 0.2277, 0.8973], ["Hf", 0.6885, 0.4033, 0.8926], ["Mg", 0.6316, 0.7111, 0.004], ["Hf", 0.4074, 0.9256, 0.543], ["N", 0.0502, 0.4766, 0.5344], ["Hf", 0.4999, 0.9692, 0.0208], ["Mg", 0.8609, 0.1915, 0.6001], ["Mg", 0.0673, 0.9982, 0.8253], ["Hf", 0.6411, 0.431, 0.5644], ["O", 0.0985, 0.5874, 0.3206], ["Hf", 0.1239, 0.3039, 0.8323], ["Mg", 0.2378, 0.8715, 0.2583], ["Hf", 0.2468, 0.5193, 0.2085], ["Hf", 0.0244, 0.6635, 0.482], ["O", 0.0749, 0.8043, 0.1715], ["N", 0.6536, 0.6077, 0.5808], ["O", 0.8961, 0.9826, 0.8028], ["O", 0.5597, 0.3646, 0.0219], ["Hf", 0.4609, 0.0878, 0.253], ["Mg", 0.3981, 0.7303, 0.1141], ["O", 0.2671, 0.0334, 0.5971], ["N", 0.942, 0.6476, 0.6454], ["O", 0.2503, 0.3128, 0.6542], ["N", 0.4065, 0.4232, 0.1888], ["O", 0.6847, 0.5428, 0.0135], ["Hf", 0.934, 0.4419, 0.6781], ["O", 0.2965, 0.6964, 0.253], ["Mg", 0.9741, 0.6645, 0.2181], ["Mg", 0.8025, 0.081, 0.9036], ["O", 0.6896, 0.805, 0.3251], ["Mg", 0.3426, 0.0865, 0.7472], ["Mg", 0.8133, 0.4984, 0.4001], ["N", 0.8184, 0.5148, 0.8189], ["O", 0.0971, 0.233, 0.4128], ["O", 0.6334, 0.0015, 0.8751], ["N", 0.5035, 0.3015, 0.5496], ["O", 0.9902, 0.1649, 0.1969], ["N", 0.6304, 0.0075, 0.1467], ["Hf", 0.309, 0.6812, 0.426], ["Mg", 0.8626, 0.8531, 0.9225], ["O", 0.1897, 0.6675, 0.5748], ["Mg", 0.2487, 0.064, 0.9793], ["N", 0.4011, 0.9156, 0.1795], ["N", 0.7941, 0.7541, 0.071], ["Mg", 0.5959, 0.1522, 0.7843], ["Mg", 0.1285, 0.1834, 0.586], ["Hf", 0.6404, 0.9168, 0.7156], ["Mg", 0.5254, 0.8526, 0.3101], ["O", 0.7766, 0.1607, 0.4302], ["Mg", 0.6168, 0.6548, 0.3971], ["O", 0.7711, 0.3021, 0.1331], ["O", 0.5042, 0.0539, 0.6496], ["N", 0.6359, 0.466, 0.3515], ["O", 0.2595, 0.8576, 0.4381], ["Hf", 0.3883, 0.3017, 0.0353], ["Hf", 0.9497, 0.335, 0.1273], ["O", 0.181, 0.1348, 0.8245], ["Hf", 0.0182, 0.9765, 0.1456], ["O", 0.7137, 0.774, 0.8287], ["O", 0.8928, 0.948, 0.2881], ["N", 0.4665, 0.7378, 0.4544], ["O", 0.4845, 0.7864, 0.9707], ["N", 0.5169, 0.0016, 0.4169], ["N", 0.9891, 0.7211, 0.9067], ["O", 0.9396, 0.5239, 0.1113], ["Mg", 0.3817, 0.8194, 0.8345], ["O", 0.0851, 0.8762, 0.7022], ["Hf", 0.2165, 0.4834, 0.5963], ["Hf", 0.774, 0.6692, 0.6966], ["Hf", 0.4162, 0.3534, 0.718], ["Mg", 0.49, 0.6647, 0.6274], ["N", 0.4638, 0.1457, 0.0692], ["O", 0.5865, 0.4133, 0.7515], ["Hf", 0.4265, 0.345, 0.3728], ["Mg", 0.1379, 0.764, 0.0059], ["O", 0.3069, 0.3851, 0.8898], ["Hf", 0.7596, 0.8965, 0.1779], ["O", 0.9914, 0.068, 0.5489], ["Hf", 0.8639, 0.6095, 0.9813], ["O", 0.1152, 0.9542, 0.9913], ["O", 0.1533, 0.0201, 0.2538], ["O", 0.2345, 0.2068, 0.0684], ["Hf", 0.6035, 0.1369, 0.501], ["Mg", 0.2663, 0.5543, 0.879], ["O", 0.1251, 0.5019, 0.7739], ["Hf", 0.5802, 0.4876, 0.1688], ["O", 0.8696, 0.9902, 0.0436], ["N", 0.0019, 0.2772, 0.7066], ["Mg", 0.7381, 0.2861, 0.3096], ["O", 0.8787, 0.655, 0.374], ["O", 0.8983, 0.3774, 0.3168], ["Mg", 0.1342, 0.9346, 0.5343], ["O", 0.238, 0.7256, 0.847], ["Mg", 0.8312, 0.8268, 0.4234], ["O", 0.7124, 0.1004, 0.6534], ["O", 0.3655, 0.9809, 0.8898], ["O", 0.7708, 0.8445, 0.6033], ["Hf", 0.0841, 0.7073, 0.7557], ["Mg", 0.6421, 0.1972, 0.0739], ["Hf", 0.0591, 0.4, 0.3735], ["N", 0.2985, 0.4823, 0.4229], ["N", 0.1288, 0.3787, 0.2035], ["O", 0.3734, 0.5336, 0.6932], ["Mg", 0.9248, 0.9261, 0.6372], ["O", 0.5727, 0.2236, 0.319], ["N", 0.8046, 0.3824, 0.5665], ["N", 0.4858, 0.8301, 0.6877], ["O", 0.2545, 0.6087, 0.0506], ["Mg", 0.9374, 0.1022, 0.3767]]}, "run_times": ["r²SCAN and HSE06 on the channel's crystal in our DFT code (8 atoms): 279 s on 16 vCPUs (AMD EPYC).", "melt, quench and vibrations of the glass with PET-MAD, 6 runs (115 atoms): 2,309 to 3,335 s each on 4 vCPUs (AMD EPYC).", "r²SCAN relaxation of the glass in our DFT code, 6 runs (115 atoms): 183 to 632 s each on 16 vCPUs (AMD EPYC, Intel Xeon).", "levels of the glass in our DFT code, once with HSE06 and twice with dielectric-dependent PBE0, 6 runs (115 atoms): 439 to 1,338 s each on 16 vCPUs (AMD EPYC, Intel Xeon).", "melt and quench of the insulator on the channel with PET-MAD, 10 runs (255 atoms): 641 to 2,987 s each on 16 vCPUs (AMD EPYC, Intel Xeon).", "r²SCAN relaxation of the stack in our DFT code, 10 runs (255 atoms): 473 to 899 s each on 16 vCPUs (AMD EPYC, Intel Xeon)."]}